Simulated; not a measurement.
{"step": "WF6* + B* → WF5* + BF*", "face": "W(110)", "about": "Part of a network of reactions for the thermal atomic layer deposition of W on itself. The slab was cut from the crystal at rev-vdW-DF2's lattice (a = 3.172 Å), and is 6.7 Å thick, with its lowest 50% of atoms held. In rev-vdW-DF2's tests of this slab with Cl, CO and an adatom, a finer k-mesh than the energies' moved an energy of adsorption by up to 0.04 eV (2.1%), a wider cell (where the site was the same) by 0.010 eV (0.5%), and more held layers by 0.02 eV (0.8%), where the percentages are of those energies' mean size.", "method": "Plane-wave PAW DFT in our DFT code. rev-vdW-DF2 made the structures and vibrations, from starts that learned potentials proposed, and r²SCAN+rVV10, optB88-vdW and RPBE are single points on those structures. optB88-vdW is close kin to rev-vdW-DF2, so their agreement shows little, and RPBE has no dispersion, so it binds large fragments too weakly. A star marks what is adsorbed. Each fragment is alone in its cell on a clean face, where a film that grows is crowded and rough. Energies are electronic, with no zero-point energy unless they say so. The slab is W64, with its lowest 32 atoms held, in a cell of 1.14 nm² by 25 Å, with a dipole correction. Its k-mesh is 3×3 for structures and 3×3 for energies, which are extrapolated from a Gaussian smearing of 0.2 eV. Each energy had a search for lower electronic states. rev-vdW-DF2's also tested for a magnet, and the other methods have spin only where it found one. Wavenumbers are with the slab held still, so by the reduced mass the stretch of a bond to one of its atoms is too low, by up to about half where that atom is much the lighter. Reactants and products are each at their lowest found, and apart, from runs that aren't among those timed here. For a metal complex that any cycle doses, a whole silane, H2, O2, O3 and N2O, that is only among the forms in which it lands from the gas. Atoms count as bonded within 1.22 times the sum of their covalent radii plus 0.1 Å, and hollows of different stacking aren't told apart.", "search": "The learned potential PET-MAD began 18 scans and 40 guesses with the bonds half made, and refined the lowest, which it also tried at 24 other places. Another learned potential climbed from 32 copies of the lowest tops. DFT tried 4 of the lowest paths, and a lower one may exist. Moves between sites and conformers are taken to be faster than the step. One calculator jumped between all these structures, which is the likely cause of any warning on its trajectory's energy.", "known_errors": ["Against 15 barriers of small molecules on Ru, Rh, Ir and NiAl, derived from measurements (three are those of functionals that match molecular beams, one of them RPBE), the mean absolute error was 0.41 eV (46% of the mean size) in rev-vdW-DF2, 0.50 (55%) in r²SCAN+rVV10, 0.35 (39%) in optB88-vdW and 0.16 (18%) in RPBE. On average rev-vdW-DF2 put the 7 from the gas 0.56 eV (77%) too low, the 5 splittings on the surface 0.29 eV (31%) too low and the 3 recombinations 0.28 eV (22%) too high. In rev-vdW-DF2, 29 differences between them of over 0.2 eV (0.87 on average) were 58% off, and 86% had the right sign. So rev-vdW-DF2 missed our pass mark (0.2 eV and 25%, with differences under 50% off and 85% right in sign). RPBE met it. Trends between faces are barely tested. No measured case had a halogen, a precursor or a large ligand, or was on Mo or a silicide.", "In all 26 whole reactions that were checked against tabulated enthalpies (of metal halides, carbonyls and RuO₄), all four methods put the way from the gaseous precursor to the film too far uphill, by a mean 1.6 to 1.9 eV a molecule (47% to 57% of the mean size). Their spread doesn't show this error, and how it's shared among the steps is unknown.", "A random 162 steps were searched again on PET-MAD alone, about three times as hard and from another seed. In rev-vdW-DF2 its top was over 0.1 eV lower (about 14% of a typical barrier) in 24, and that much higher in 11. Only 10 of the lower ones were converged saddles that lead to the products, and those were at most 0.5 eV lower.", "As a test of the program alone, VASP made r²SCAN+rVV10 single points on the same structures for 1099 steps of smaller fragments without spin. Its barriers differed from our DFT code's by a mean 0.004 eV (0.6% of their mean size), and by at most 0.03."], "outcome": "The top is a saddle that was converged on DFT's forces, with a negative curvature along its mode. DFT relaxations from its two sides gave the structures before and after it. Those could stop at 0.05 eV/Å, so either may be a shelf and no true minimum. It's the highest point of a path of several stages, not all of which DFT followed. The reactants are still whole on both sides of this saddle, so it only changes how they're bound. A further search went on from there towards the products, and its top lies 0.25 eV lower in rev-vdW-DF2.", "top_above_the_reactants_eV": {"r²SCAN+rVV10": 0.59, "optB88-vdW": 0.59, "RPBE": 0.73}, "reaction_energy_eV": {"rev-vdW-DF2": -2.42, "r²SCAN+rVV10": -2.42, "optB88-vdW": -2.28, "RPBE": -2.09, "range": "0.33 eV, 14% of their mean size (0.14 eV without RPBE)", "signs": "agree"}, "rates": {"about": "By transition-state theory, at kT/h over the highest in free energy of the top and the two sides, with no tunnelling, diffusion or count of equivalent paths. Where two fragments meet, a constant is per site, and is to be multiplied by both coverages. The adsorbate's atoms vibrate harmonically on a rigid slab, with imaginary modes and those under 50 cm⁻¹ raised to that, which understates the entropy of what is loosely bound.", "°C": [200, 300, 400], "forward": {"rev-vdW-DF2_zero_point_change_to_the_top_eV": 0.02, "rev-vdW-DF2_prefactor_over_the_top_at_300_°C_per_s": "1.0e+12", "log10_rate_constant_per_s": {"rev-vdW-DF2": [5.8, 6.9, 7.7], "r²SCAN+rVV10": [5.5, 6.7, 7.4], "optB88-vdW": [5.6, 6.7, 7.5], "RPBE": [4.0, 5.4, 6.4], "range": [1.8, 1.5, 1.3], "range_without_RPBE": [0.3, 0.2, 0.3]}}, "backward": {"rev-vdW-DF2_zero_point_change_to_the_top_eV": 0.0, "rev-vdW-DF2_prefactor_over_the_top_at_300_°C_per_s": "6.5e+12", "log10_rate_constant_per_s": {"rev-vdW-DF2": [-18.9, -13.4, -9.5], "r²SCAN+rVV10": [-19.3, -13.7, -9.7], "optB88-vdW": [-17.8, -12.4, -8.7], "RPBE": [-17.2, -12.0, -8.3], "range": [2.1, 1.7, 1.4], "range_without_RPBE": [1.5, 1.3, 1.0]}}}, "in_rev-vdW-DF2": {"apart": {"WF6*": "F to 1 W (×3)", "B*": "B to 4 W", "WF5*": "W to 4 W; F to 1 W (×4)", "BF*": "B to 4 W"}, "along_the_path": {"before": {"eV_against_the_top_on_the_structures_mesh": -0.15, "parting_W1–F4_Å": 1.96, "forming_F4–B8_Å": 2.87, "bonded": "F to 1 W (×3); B to 5 W"}, "top": {"eV_against_the_top_on_the_structures_mesh": 0.0, "parting_W1–F4_Å": 2.0, "forming_F4–B8_Å": 2.85, "bonded": "F to 1 W (×3); B to 5 W"}, "after": {"eV_against_the_top_on_the_structures_mesh": -0.64, "parting_W1–F4_Å": 2.16, "forming_F4–B8_Å": 3.11, "bonded": "W to 3 W; F to 1 W (×2); F to 2 W; B to 5 W"}}, "at_the_top": {"bonds_to_the_slab_Å": {"F2–W(s)": [2.17], "F3–W(s)": [2.23], "F4–W(s)": [2.24], "B8–W(s)": [2.05, 2.07, 2.26, 2.27, 2.76]}, "own_bonds_Å": {"W1–F2": 2.02, "W1–F3": 1.97, "W1–F4": 2.0, "W1–F5": 1.87, "W1–F6": 1.84, "W1–F7": 1.86}, "bader_charge_e": -1.84, "bader_charges_e": {"W1": 2.9, "F2": -0.72, "F3": -0.7, "F4": -0.71, "F5": -0.58, "F6": -0.57, "F7": -0.58, "B8": -0.89}, "work_function_eV": {"clean": 5.02, "with_it": 5.45}, "d_band_centre_of_the_bonded_atoms_when_clean_eV": -0.04, "moment_of_the_cell_μB": 0.97, "largest_move_of_a_slab_atom_Å": 0.41, "wavenumbers_cm-1": "83i 36 45 68 88 110 140 156 173 180 213 238 248 284 310 322 409 430 453 534 625 659 672 838", "structure_Å": "W1 0.00 0.00 3.39; F2 -1.29 1.04 2.23; F3 1.40 0.81 2.27; F4 0.40 -1.62 2.28; F5 1.32 -0.72 4.50; F6 -1.48 -0.91 4.01; F7 -0.04 1.55 4.43; B8 -1.28 -3.23 0.63; W(s) -1.28 0.79 0.07; W(s) 1.56 0.78 0.04; W(s) -0.12 -1.60 0.10; W(s) -1.25 -3.19 -2.13; W(s) 0.51 -4.48 0.00; W(s) -2.41 -4.83 0.03; W(s) -3.06 -1.97 0.01"}}, "notes": ["WF6* is taken as it lands from the gas, with no full bond from its W to the slab. A form with one may be much lower, and may be the one in which it lands on another face."], "run_times": ["a search for a fragment's poses with the learned potential PET-MAD (71 atoms): 492 s on 16 vCPUs (AMD EPYC).", "a search for a step's saddles with the learned potential PET-MAD, 2 runs (72 atoms): 1,568 to 2,187 s each on 16 vCPUs (AMD EPYC, Intel Xeon).", "rev-vdW-DF2 search for a saddle and its ends in our DFT code, with the learned potential PET-MAD choosing the steps, 3 runs (72 atoms): 3,104 to 4,155 s each on 16 vCPUs (AMD EPYC).", "rev-vdW-DF2 relaxation of a slab in our DFT code (64 atoms): 78 s on 16 vCPUs (Intel Xeon).", "rev-vdW-DF2 single point on a slab in our DFT code, with a search for lower electronic states, 3 runs (64 to 72 atoms): 122 to 451 s each on 16 vCPUs (AMD EPYC, Intel Xeon).", "r²SCAN+rVV10 single point on a slab in our DFT code, with a search for lower electronic states, 2 runs (64 to 72 atoms): 151 to 2,095 s each on 16 vCPUs (AMD EPYC, Intel Xeon).", "optB88-vdW single point on a slab in our DFT code, with a search for lower electronic states, 2 runs (64 to 72 atoms): 45 to 284 s each on 16 vCPUs (AMD EPYC).", "RPBE single point on a slab in our DFT code, with a search for lower electronic states, 2 runs (64 to 72 atoms): 29 to 311 s each on 16 vCPUs (AMD EPYC).", "searches for saddles and their ends with a learned potential, and not DFT (72 atoms): 17 s on one shared H100.", "rev-vdW-DF2 force constants of an adsorbate by finite differences in our DFT code, 2 runs (72 atoms): 885 to 3,503 s each on 16 vCPUs (AMD EPYC, Intel Xeon)."]}